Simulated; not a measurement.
{"formula": "MgHf3Ir4", "space_group": "R-3m", "property": "relaxed structure and formation energy", "method": {"name": "r²SCAN", "program": "dft", "known_error": "On alloys and other crystals with few anions or none in our tests, it missed measured formation enthalpies by 0.05 eV per atom and volumes by 1.5% on average. Its competing phases and elements may have used any of our builds. Put on one zero, their energies agreed within 0.13 meV per atom in nine of ten, but about one magnetic run in fifty ended in another state."}, "notes": ["A learned potential took the relaxation's first steps, and DFT finished it. No distortion of lower symmetry was looked for, except any that an order of spins or orbitals brings, so the crystal may be unstable against one.", "The values with spin–orbit coupling rest on a further run, with no atom moved and the spins started along c. All the others leave it out.", "The hull is built from a list of measured and predicted phases of these elements, in the same method. Most of those were relaxed by a learned potential and then loosely by DFT, which in a few left the potential's cell as it was.", "In our tests the cohesive energies of 22 transition metals missed by 0.4 eV per atom on average, and a compound carries its elements' errors in proportion.", "The states at the Fermi level are averaged over about 0.1 eV.", "A label such as Hf1 counts that element's sites, in the structure's order.", "The formation energy is relative to hcp Mg, hcp Hf and fcc Ir.", "Our list of phases has no other structure of this formula, so none was compared.", "The magnetic orders were compared without spin–orbit coupling, which is strong on Ir, and can change which is lowest."], "caution": "Some of these results are doubtful; see the notes after them.", "structure": {"cell": {"a": 4.578, "c": 22.417}, "sites": [["Mg", "3a", 0, 0, 0], ["Hf", "3b", 0, 0, 0.5], ["Hf", "6c", 0, 0, 0.2545], ["Ir", "6c", 0, 0, 0.1282], ["Ir", "6c", 0, 0, 0.3782]], "relaxed_in": "r²SCAN", "before_relaxation": {"source": "a calculated one from the Alexandria database", "space_group": "R-3m", "cell": {"a": 4.601, "c": 22.523}, "sites": [["Mg", "3a", 0, 0, 0], ["Hf", "3b", 0, 0, 0.5], ["Hf", "6c", 0, 0, 0.2545], ["Ir", "6c", 0, 0, 0.1286], ["Ir", "6c", 0, 0, 0.3785]]}}, "values": {"formation_energy_eV_per_atom": -0.926, "energy_above_hull_meV_per_atom": 55, "cohesive_energy_eV_per_atom": 7.09, "band_gap_eV": 0.0, "states_at_fermi_level_per_eV_per_atom": 0.66, "unenhanced_sommerfeld_coefficient_mJ_per_K2_per_mol_of_atoms": 1.54, "density_g_per_cm3": 16.27, "volume_Å3_per_atom": 16.95, "magnetic_order": "ferromagnetic", "kind_of_order_is_decided_in_this_method": false, "net_moment_μB_per_formula_unit": 1.33, "formation_energy_with_spin_orbit_eV_per_atom": -0.918, "band_gap_with_spin_orbit_eV": 0.0, "states_at_fermi_level_with_spin_orbit_per_eV_per_atom": 0.65, "dimensions_of_bonding": 3, "is_polar": false, "nearest_neighbours_Å": {"Hf–Ir": 2.73, "Mg–Ir": 2.83}, "neighbours": {"Mg": "8 Ir (6 at 2.83 and 2 at 2.87 Å) and 6 Hf at 3.18 Å", "Hf1": "8 Ir (2 at 2.73 and 6 at 2.78 Å) and 6 Hf at 3.30 Å", "Hf2": "8 Ir at 2.75 to 2.87 Å, 3 Mg at 3.18 Å and 3 Hf at 3.30 Å", "Ir1": "7 Hf (3 at 2.78, 1 at 2.83 and 3 at 2.87 Å), 1 Mg at 2.87 Å and 6 Ir (3 at 3.16 and 3 at 3.24 Å)", "Ir2": "5 Hf (1 at 2.73, 3 at 2.75 and 1 at 2.77 Å), 3 Mg at 2.83 Å and 6 Ir (3 at 3.24 and 3 at 3.32 Å)"}, "lowest_mixture_of_other_formulas": [{"formula": "HfIr", "space_group": "Cmcm", "share_of_atoms": 0.5, "formation_energy_eV_per_atom": -1.053, "structure_is_by_analogy": true}, {"formula": "MgHfIr2", "space_group": "Fm-3m", "share_of_atoms": 0.5, "formation_energy_eV_per_atom": -0.908, "structure_is_from": "the Materials Project"}], "energy_above_that_mixture_meV_per_atom": 55}, "notes_on_the_results": {"notes": ["In a separate calculation of its elastic constants at 0 K, a strain lowered the structure's energy, so it came out mechanically unstable. These values are for it undistorted.", "The magnetic order is undecided, since the lowest states are too close to rank with confidence. DFT often gives a metal weak moments that the real one lacks, so this one's may not be real."]}, "run_times": {"relaxation_and_ground_state": ["The learned potential PET-MAD, first guess at the structure, which DFT may not use (8 atoms): 17 s on 4 vCPUs (AMD EPYC).", "r²SCAN single point, 8 runs: from 9 s (8 atoms, 64 k-points, spin-polarised) to 41 s (16 atoms, 128 k-points, spin-polarised, light settings) on 4 vCPUs (AMD EPYC), summing to 2.7 min.", "r²SCAN single point, 3 runs (spin-polarised): from 19 s to 21 s (both of those: 16 atoms, 128 k-points, light settings) on 16 vCPUs (AMD EPYC), summing to 60 s.", "r²SCAN relaxation (8 atoms, 256 k-points, spin-polarised, 5 steps): 15 s on 16 vCPUs (AMD EPYC).", "r²SCAN single point, 4 runs (spin-polarised, light settings): from 38 s to 79 s (both of those: 8 atoms, 256 k-points) on 4 vCPUs (AMD EPYC), summing to 4.3 min.", "r²SCAN single point, 7 runs (16 atoms, spin-polarised): from 48 s (128 k-points, light settings) to 1.7 min (432 k-points) on 16 vCPUs (AMD EPYC), summing to 7.0 min.", "r²SCAN single point with band energies (8 atoms, 864 k-points, bands at 154 k-points, spin-polarised): 28 s on 16 vCPUs (AMD EPYC).", "r²SCAN single point with density of states (8 atoms, 196 k-points, 1,568-point k-mesh for the density of states, spin-polarised): 13 s on 16 vCPUs (AMD EPYC).", "r²SCAN+SOC single point with density of states (8 atoms, 196 k-points, 1,568-point k-mesh for the density of states): 34 s on 16 vCPUs (AMD EPYC).", "Together these used 3.0 vCPU-hours."]}}